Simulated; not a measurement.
{"formula": "W8Ru", "space_group": "I4/mmm", "property": "electric field gradients and quadrupole couplings", "method": {"name": "r²SCAN", "program": "dft", "known_error": "In our tests on 74 crystals, 83 quadrupole couplings of various elements lay typically 10% from the measured ones, and within 25% four times in five, though small ones can be far off."}, "notes": ["The gradients are for atoms at rest. Vzz is the tensor's principal value of largest size. A coupling is the size of eQVzz/h, for the isotope's tabulated quadrupole moment Q (Stone, IAEA, INDC(NDS)-0833, 2021). A site's number counts its element's sites in the structure's order.", "Spin–orbit coupling is left out, which can move the gradients at and beside W. In our tests it moved some heavy elements' by next to nothing, and Bi's in Bi₂Se₃ by over half.", "We haven't compared a gradient at W1 and W2 with measurement, so the known error doesn't cover it."], "caution": "Some of these results are doubtful; see the notes after them.", "values": {"sites": {"W1": {"Vzz_1e21_V_per_m2": -3.7, "asymmetry": 0.52}, "W2": {"Vzz_1e21_V_per_m2": 5.25, "asymmetry": 0.55}, "Ru": {"Vzz_1e21_V_per_m2": 6.69, "asymmetry": 0.0, "Vzz_axis": "along c", "isotope": "101Ru", "quadrupole_coupling_size_MHz": 74.4, "highest_NQR_line_MHz": 22.3}}}, "structure": {"cell": {"a": 9.463, "c": 3.157}, "sites": [["W", "8h", 0.3319, 0.3319, 0], ["W", "8i", 0.3315, 0, 0], ["Ru", "2a", 0, 0, 0]], "relaxed_in": "r²SCAN", "starting_structure": "a calculated one from the Alexandria database"}, "ground_state": {"method": "r²SCAN", "program": "dft", "energy_above_hull_meV_per_atom": 102, "magnetic_order": "none"}, "notes_on_the_results": {"notes": ["By Löwdin's projections, Ru's d orbitals hold 7.24 electrons, and dxy + dx²−y² − (dxz + dyz)/2 − dz² is +0.04, with z along the axis of Vzz. These counts move charge from anions to cations, so they compare only between sites with like neighbours, and to about 0.03 electron. A positive imbalance makes Vzz more positive, but uneven p orbitals, which aren't counted, often outweigh it.", "At W1 and W2, a coarser mesh of k-points may change the gradient by up to a quarter, or by 0.04 × 10²¹ V/m² where it is small."]}, "run_times": {"this_property": ["r²SCAN single point with electric field gradients (9 atoms, 2,592 k-points): 14 s on 16 vCPUs (Intel Xeon).", "r²SCAN single point with electric field gradients (9 atoms, 1,280 k-points): 22 s on 4 vCPUs (Intel Xeon).", "r²SCAN single point (9 atoms, 648 k-points): 19 s on 4 vCPUs (Intel Xeon).", "Together these used 6.5 vCPU-minutes."]}}